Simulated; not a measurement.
{"title": "The residual resistivity of CoSi2 (fluorite) with Ar on sites of Co, 5.8 for each 100 of all its sites, which is 17% of its Co sites", "composition, at.%": {"Co": 27.5, "Si": 66.7, "Ar": 5.8}, "the perfect crystal": "CoSi2 (fluorite), Fm-3m (225)", "series": ["The residual resistivity of CoSi2 (fluorite) with Ar on sites of Co", "The residual resistivity of CoSi2 (fluorite) with defects, about 6 for each 100 of all the crystal's sites", "The residual resistivity of silicides with Ar on sites of the other element, about 6 for each 100 of all the crystal's sites"], "method": "The Kubo–Greenwood formula, summed by our own script on the levels and velocities of plane-wave PAW DFT in VASP 6.6.1, in r²SCAN, PBEsol and LDA, all on structures that PBEsol relaxed at 400 eV on 2×2×2 k-points. Each method has one self-consistent run on each cell, on 8 other inequivalent k-points, at 400 eV, with a Gaussian smearing of 0.1 eV and the PBE PAW datasets Si, Ar and Co. These cells have no spin, since PBEsol, begun with parallel moments, had kept none over 0.15 μB by the end of its relaxation, though its iterations can lose weak ones. A periodic cell conducts perfectly by itself, so each one's conductivity, as a mean over directions, was summed with an added scattering rate η of 0.1 to 0.5 eV (a Lorentzian's half width), and fitted to 1/(ρ + aη) + cη. The result is the cells' mean ρ, and the extrapolation is our own. The atoms are at rest, so it leaves out phonons, as well as grain boundaries, surfaces, spin–orbit coupling and localisation beyond the cell.", "structures found by": "Three supercells of different shapes each had 69 Co and 138 Si sites. In each, 12 random Co atoms were replaced by Ar. Each cell was shaken and relaxed on the learned potential PET-MAD, and PBEsol then relaxed its atoms and its cell. The disorder is frozen in, and wasn't annealed. We didn't calculate whether the crystal would hold so much, or would hold it in this form, so a real film may instead have other defects, clusters or a second phase.", "our tests": "We compared about 680 of our results with about 3 defects for each 100 sites, in PBEsol, with the dilute limit by another method and program, which they needn't match exactly. In hosts with ample carriers, about 530 defects with no spin gave a median of 0.99 times that limit, with four fifths between 0.78 and 1.22 times, and all between 0.3 and 2.5. Another 70 weak scatterers, whose limit is under 5 µΩ·cm, gave 0.8 to 2.3 times, and 34 that were run with spin 0.2 to 1.9. In semimetals and other hosts with few carriers, 46 gave 0.1 to 3.3 times. That leaves out the cases that we call unresolved and ten whose guests lay in another place, and no larger amount was compared. The functionals share these errors, so their spread is no bound on them.", "lab check": "This method narrowly passed its lab check on crystals. r²SCAN (or PBEsol, for three with moments) was off by a factor of 1.32 on average, where our limit for passing is 1.35, against the measured residual resistivities of 21 crystals with 2 to 26% of vacancies or solutes. It gave 0.6 to 1.3 times the measured value, but 3.5 times for one nitride whose perfect crystal is unstable. It put in the right order all ten pairs that differ only in amount, and whose measured values differ by over 20%. None had interstitials or exchanged atoms, and none was of NiAl, TiN, Ru, Mo, Rh or Ir.", "doubts": ["Some of these results are doubtful; see the notes after them."], "results": {"r²SCAN": {"the residual resistivity, in µΩ·cm": 281, "the same from each cell alone, µΩ·cm": [294, 278, 272], "the same from η of 0.2 to 0.6 eV, µΩ·cm": 283, "the same for the perfect crystal, which should give zero, µΩ·cm": 0.3, "states at the Fermi level, per eV and atom": 0.25, "the perfect crystal's states there": 0.31}, "PBEsol": {"the residual resistivity, in µΩ·cm": 258, "the same from each cell alone, µΩ·cm": [270, 256, 248], "the same from η of 0.2 to 0.6 eV, µΩ·cm": 257, "the same for the perfect crystal, which should give zero, µΩ·cm": 0.4, "states at the Fermi level, per eV and atom": 0.28, "the perfect crystal's states there": 0.34}, "LDA": {"the residual resistivity, in µΩ·cm": 254, "the same from each cell alone, µΩ·cm": [264, 252, 244], "the same from η of 0.2 to 0.6 eV, µΩ·cm": 252, "the same for the perfect crystal, which should give zero, µΩ·cm": 0.4, "states at the Fermi level, per eV and atom": 0.28, "the perfect crystal's states there": 0.34}}, "the methods' range, as % of their mean": 10, "the resistivity over the number of defects for each 100 of all the sites, µΩ·cm": {"r²SCAN": 48, "PBEsol": 45, "LDA": 44}, "each element's rough share of the states at the Fermi level within the atoms' spheres, in r²SCAN, %": {"Co": 69, "Si": 29, "Ar": 2}, "the relaxed cells, in PBEsol": {"density, g/cm³": 4.41, "the perfect crystal's density, g/cm³": 5.09, "swelling over the perfect crystal with as many sites, % by volume (unsure by 0.5 points or more)": 12.2, "the largest principal strain of any cell against the perfect crystal, at equal volumes, % (unsure by up to 2 points)": 9.4, "rms move of the atoms from their sites, Å": 0.71, "shortest and typical distance from an atom of the first element to the nearest of the second, Å": {"Ar–Ar": [2.69, 3.11], "Ar–Co": [2.47, 3.32], "Ar–Si": [2.36, 2.71], "Co–Co": [2.66, 3.66], "Co–Si": [2.11, 2.23], "Si–Si": [2.26, 2.46]}}, "the first cell": {"vectors, Å": [[5.087, -8.585, 8.24], [-10.906, -8.867, -2.541], [7.886, -8.254, -10.83]], "atoms, Å": [["Si", 0.36, -15.33, -9.95], ["Si", 3.66, -12.84, -6.64], ["Si", 3.78, -12.57, -9.54], ["Si", 6.18, -10.34, -6.41], ["Si", 5.92, -9.58, -8.7], ["Si", -1.97, -16.66, -8.39], ["Si", 0.39, -19.03, -6.78], ["Si", 3.54, -15.53, -3.82], ["Si", 3.64, -15.4, -6.53], ["Si", 6.28, -12.96, -3.87], ["Si", 6.24, -12.89, -6.67], ["Si", -2.1, -19.21, -6.59], ["Si", -2.17, -18.99, -9.2], ["Si", 1.24, -15.06, -7.18], ["Si", 3.55, -18.09, -3.87], ["Si", 6.33, -15.58, -1.13], ["Si", 6.23, -15.56, -3.92], ["Si", 9.08, -12.78, -1.25], ["Si", 8.87, -12.88, -3.96], ["Si", 1.07, -18.75, -3.58], ["Si", 6.28, -18.2, -1.26], ["Si", 3.68, -7.55, -7.2], ["Si", 8.97, -15.36, -1.42], ["Si", 1.38, -20.79, -1.34], ["Si", 0.56, -21.22, -4.16], ["Si", 3.64, -18.15, -1.18], ["Si", -1.37, -12.05, -9.61], ["Si", 1.27, -9.72, -6.79], ["Si", 0.26, -17.03, -7.96], ["Si", 1.24, -12.42, -4.28], ["Si", 1.25, -12.49, -6.8], ["Si", 3.72, -10.24, -3.85], ["Si", 3.74, -10.25, -6.44], ["Si", 5.02, -8.13, -5.29], ["Si", -1.88, -14.35, -8.37], ["Si", -1.1, -12.08, -7.11], ["Si", 1.13, -15.05, -3.38], ["Si", 3.69, -12.91, -0.96], ["Si", 3.63, -12.96, -3.81], ["Si", 6.21, -9.84, -1.22], ["Si", 6.1, -10.36, -3.74], ["Si", -2.43, -15.52, -2.94], ["Si", 0.79, -18.38, -1.05], ["Si", 3.62, -15.73, 1.64], ["Si", 3.55, -15.65, -1.18], ["Si", 7.51, -13.78, 2.5], ["Si", 6.49, -13.1, -1.34], ["Si", -1.75, -18.74, -0.87], ["Si", -2.2, -19.02, -3.47], ["Si", 0.69, -15.93, -0.89], ["Si", 1.26, -7.12, -6.74], ["Si", -7.11, -12.88, -6.04], ["Si", 8.84, -12.29, 1.2], ["Si", -4.27, -10.08, -6.39], ["Si", -3.34, -12.84, -7.27], ["Si", -1.29, -9.65, -4.13], ["Si", -1.47, -9.62, -6.66], ["Si", 1.27, -7.09, -3.92], ["Si", -0.28, -12.33, -2.56], ["Si", 1.23, -9.74, -1.47], ["Si", 1.26, -9.77, -4.0], ["Si", 3.67, -7.16, -1.13], ["Si", 3.62, -6.61, -4.08], ["Si", -4.87, -13.26, -5.62], ["Si", -2.04, -16.01, -0.65], ["Si", 1.17, -13.4, 1.91], ["Si", 1.48, -13.6, -1.61], ["Si", 3.61, -10.01, 1.54], ["Si", 3.79, -10.24, -0.95], ["Si", -4.69, -16.08, -0.89], ["Si", -4.48, -14.5, -3.68], ["Si", -2.33, -13.38, -0.72], ["Si", 0.84, -15.97, 1.66], ["Si", 3.71, -12.91, 4.2], ["Si", 3.55, -13.16, 1.54], ["Si", 6.38, -10.11, 4.41], ["Si", 6.69, -9.69, 1.98], ["Si", -1.99, -16.04, 1.85], ["Si", 1.21, -4.26, -3.83], ["Si", -7.11, -10.2, -3.59], ["Si", -1.88, -18.69, 1.94], ["Si", -4.3, -7.2, -3.95], ["Si", -4.54, -9.73, -3.75], ["Si", -1.28, -6.88, -1.57], ["Si", -1.5, -7.07, -4.05], ["Si", 1.18, -4.29, -1.1], ["Si", -4.71, -13.49, -0.99], ["Si", -1.89, -10.32, 1.86], ["Si", -1.13, -10.24, -1.86], ["Si", 0.99, -7.25, 1.38], ["Si", 1.18, -7.08, -1.19], ["Si", -7.37, -13.51, -1.08], ["Si", -7.05, -13.1, -3.57], ["Si", -4.73, -10.75, -1.5], ["Si", -2.17, -13.41, 1.83], ["Si", 1.09, -10.02, 4.16], ["Si", 1.19, -9.82, 1.68], ["Si", 3.66, -7.16, 4.06], ["Si", 3.63, -7.36, 1.53], ["Si", -4.64, -12.81, 1.56], ["Si", -1.89, -15.74, 4.24], ["Si", -4.15, -4.34, -1.25], ["Si", 1.07, -12.83, 4.28], ["Si", 4.23, -9.48, 6.45], ["Si", 3.66, -10.22, 4.15], ["Si", -4.37, -15.5, 4.27], ["Si", -4.68, -16.33, 1.79], ["Si", -1.32, -12.7, 4.19], ["Si", 1.35, -1.72, -1.18], ["Si", -7.15, -6.53, -1.61], ["Si", -7.11, -10.16, -0.99], ["Si", 2.89, -14.8, -8.91], ["Si", -4.69, -6.79, -1.58], ["Si", 6.24, -12.8, -9.29], ["Si", -1.42, -4.47, -1.48], ["Si", -9.88, -10.45, -1.02], ["Si", -2.68, -11.05, -0.34], ["Si", 6.22, -15.59, -6.63], ["Si", -1.44, -7.04, 1.65], ["Si", 8.76, -12.89, -6.79], ["Si", 1.0, -4.35, 1.47], ["Si", 0.42, -19.22, -9.37], ["Si", 3.14, -21.21, -6.8], ["Si", 6.31, -18.12, -3.96], ["Si", -1.67, -10.07, 4.31], ["Si", 9.0, -15.44, -4.03], ["Si", 0.98, -7.32, 4.12], ["Si", 0.66, -21.58, -6.71], ["Si", -7.33, -13.44, 1.43], ["Si", 3.63, -18.58, -6.32], ["Si", 6.25, -20.87, -4.07], ["Si", 3.63, -9.26, -8.95], ["Si", 8.8, -17.93, -4.18], ["Si", 11.55, -16.13, -1.94], ["Si", 11.8, -15.26, -4.22], ["Si", 3.8, -20.54, -4.39], ["Si", -8.65, -8.28, -1.4], ["Si", 1.28, -12.08, -9.72], ["Ar", 5.62, -10.51, -10.97], ["Ar", -4.89, -9.36, 1.7], ["Ar", 2.81, -22.87, -3.26], ["Ar", -4.04, -15.92, -10.24], ["Ar", -0.6, -16.94, -4.93], ["Ar", -5.36, -14.29, -8.52], ["Ar", -1.38, -14.34, -5.35], ["Ar", -3.64, -16.3, -5.72], ["Ar", 5.82, -11.8, 1.04], ["Ar", -2.73, -12.21, -3.9], ["Ar", 0.11, -11.81, 0.3], ["Ar", -3.1, -8.33, -0.15], ["Co", -0.62, -17.39, -10.13], ["Co", 2.06, -13.95, -10.8], ["Co", -0.86, -20.5, -8.02], ["Co", 4.88, -14.2, -8.06], ["Co", 7.39, -11.19, -8.15], ["Co", 1.87, -19.88, -5.37], ["Co", 4.81, -16.87, -5.31], ["Co", 7.54, -14.23, -5.32], ["Co", 4.96, -19.46, -2.77], ["Co", 7.7, -16.83, -2.58], ["Co", 10.46, -14.15, -2.65], ["Co", 7.25, -9.01, -5.09], ["Co", 0.11, -13.52, -8.53], ["Co", 2.58, -11.12, -8.14], ["Co", 2.22, -14.16, -5.28], ["Co", 4.93, -11.73, -5.18], ["Co", -0.45, -20.06, -2.48], ["Co", 2.09, -17.04, -2.51], ["Co", 4.94, -14.27, -2.43], ["Co", 7.58, -11.46, -2.38], ["Co", 5.01, -16.92, 0.19], ["Co", 7.86, -14.16, 0.17], ["Co", -2.76, -10.83, -8.02], ["Co", 0.02, -11.01, -5.49], ["Co", 2.71, -8.61, -5.25], ["Co", -3.23, -17.49, -2.19], ["Co", -0.78, -14.46, -1.91], ["Co", 2.38, -11.48, -2.42], ["Co", -0.62, -17.34, 0.5], ["Co", 2.18, -14.59, 0.32], ["Co", 5.08, -14.35, 2.94], ["Co", 7.93, -11.36, 3.1], ["Co", -5.71, -11.31, -4.9], ["Co", -2.96, -8.59, -5.12], ["Co", -6.02, -14.81, -2.27], ["Co", -0.08, -8.35, -2.67], ["Co", 2.49, -5.62, -2.39], ["Co", -3.6, -14.75, 0.7], ["Co", 2.34, -8.67, 0.12], ["Co", -3.39, -17.44, 3.3], ["Co", -0.47, -14.46, 2.92], ["Co", 2.36, -11.57, 2.8], ["Co", 4.96, -8.78, 2.94], ["Co", 4.98, -11.5, 5.65], ["Co", -8.37, -11.79, -2.19], ["Co", -6.01, -8.46, -2.43], ["Co", -2.94, -5.78, -2.65], ["Co", -6.11, -11.96, -0.04], ["Co", -0.33, -5.73, 0.1], ["Co", -5.77, -14.53, 2.68], ["Co", -3.01, -11.7, 3.19], ["Co", -0.46, -8.77, 2.73], ["Co", 2.2, -5.95, 2.74], ["Co", -2.97, -13.76, 5.14], ["Co", -0.12, -11.33, 5.61], ["Co", 2.47, -8.55, 5.45], ["Co", -5.33, -17.25, 5.35]]}, "notes_on_the_results": {"doubts": ["In the relaxation up to 41% of a cell's atoms on sites moved by over 0.6 Å, so the lattice has partly rebuilt itself, and the name says only how it began.", "A cell changed its shape by 9%, which a film's surroundings might not allow."]}, "run_times": ["relaxations with the learned potential PET-MAD, and not DFT, 4 runs (207 atoms): 48 to 310 s each on 4 vCPUs (AMD EPYC, Intel Xeon).", "PBEsol test for moments, in VASP, 4 runs (207 atoms): 1,805 to 3,338 s each on 32 vCPUs (AMD EPYC, Intel Xeon).", "PBEsol relaxation, in VASP, 11 runs (207 atoms): 670 to 4,778 s each on 32 vCPUs (AMD EPYC, Intel Xeon).", "r²SCAN single point with optical matrix elements, in VASP, 6 runs (207 atoms): 1,661 to 3,913 s each on 32 vCPUs (AMD EPYC, Intel Xeon).", "PBEsol single point with optical matrix elements, in VASP, 6 runs (207 atoms): 1,045 to 1,981 s each on 32 vCPUs (AMD EPYC, Intel Xeon).", "LDA single point with optical matrix elements, in VASP, 6 runs (207 atoms): 1,240 to 2,662 s each on 32 vCPUs (AMD EPYC, Intel Xeon)."]}